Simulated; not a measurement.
{"property": "migration barrier of a dopant or an impurity", "host": "Nb", "host_structure": "bcc", "guest": "Ru", "defect": "Ru on a site of Nb, paired with a vacancy of Nb", "definition": "The highest point of the lowest path that was found on which the guest can travel without end in at least one direction, counted from the defect's lowest form (a form is a relaxed local minimum). As for diffusion in equilibrium, the path needn't pass through that form, though a guest that starts there has to get out of it first. Only paths on which the vacancy stays within 4.7 Å of the guest's site count, so the path has any way that the vacancy needs round the guest as well as their exchange. It leaves out the energy to form the vacancy.", "method": "Plane-wave PAW DFT in our DFT code, on the host's r²SCAN lattice, with the supercell fixed and all atoms free. Forms were relaxed from many starts and joined by climbing-image elastic bands, in r²SCAN at 420 eV, in 128 sites with 2×2×2 k-points. In all it took 9 relaxations and 12 bands in r²SCAN. r²SCAN's barrier is from single points on the deciding structures, at 520 eV with 4×4×4 k-points. It has no spin polarisation. There is no zero-point, thermal, spin–orbit or added dispersion term.", "known_errors": "r²SCAN missed 10 measured activation energies of solutes in Cu and Al by 0.23 eV on average (at worst 0.56 too low). No other host was checked. The search can miss a lower form or path. A second one, with other random starts and twice the effort, moved 3 of 97 barriers by over 0.1 eV. VASP, on the same structures, came within 0.02 eV of 18 r²SCAN barriers of closed-shell defects in hosts with a gap, on average, and 0.11 at worst.", "migration_barrier_eV": {"r2SCAN": 1.7}, "r2SCAN_barrier_is_for_travel": "in all three dimensions", "highest_hop_in_which_the_guest_moves": {"top_over_the_lowest_form_eV": {"r2SCAN": 1.7}, "top_over_its_own_lower_end_in_r2SCAN_as_relaxed_eV": 1.3}, "diffusion_by_thermal_vacancies": {"about": "The activation energy is the formation energy, less the binding (positive if they attract), plus the migration barrier, all in r²SCAN.", "r2SCAN_vacancy_formation_eV": 2.82, "r2SCAN_binding_of_the_lowest_pair_eV": 0.23, "r2SCAN_activation_energy_eV": 4.3}, "directions": {"about": "These are r²SCAN's as relaxed, and those by extent count from form A. Directions and planes are in the conventional cell, and stand for their equivalents, which together may span more dimensions than one path does. All but the lowest had a lighter search, and so are upper bounds.", "r2SCAN_barriers_by_extent_of_travel_eV": {"in all three dimensions": 1.7}}, "path": {"about": "Structures and energies here are r²SCAN's as relaxed, before the final single points, and energies count from form A. A letter stands for all of a form's copies by symmetry, and a hop may be taken either way. Up to five of the lowest forms are listed, with those on the path. Other atoms than those named may lie well off their sites.", "forms": {"A": {"r2SCAN_energy_eV": 0.0, "is": "Ru on a site of Nb, with a site of Nb empty 3.3 Å from its own. Nearest to the guest are 8 Nb at 2.77 to 2.78 Å and 5 Nb at 3.27 to 3.28 Å."}, "B": {"r2SCAN_energy_eV": 0.32, "is": "Ru on a site of Nb, with a site of Nb empty 4.7 Å from its own. Nearest to the guest are 8 Nb at 2.78 to 2.85 Å and 6 Nb at 3.28 to 3.32 Å."}, "C": {"r2SCAN_energy_eV": 0.4, "is": "Ru on a site of Nb, with a site of Nb empty 2.9 Å from its own. Nearest to the guest are 7 Nb at 2.75 to 2.78 Å and 6 Nb at 3.24 to 3.27 Å."}}, "hops": [{"hop": 1, "between": ["C", "A"], "largest_moves": "Nb by 2.5 Å", "r2SCAN_energies_along_it_eV": [0.4, 0.44, 0.57, 0.68, 0.37, 0.04, 0.0]}, {"hop": 2, "between": ["C", "C"], "largest_moves": "Ru by 3.1 Å", "r2SCAN_energies_along_it_eV": [0.4, 0.44, 0.84, 1.7, 1.69, 1.64, 0.67, 0.45, 0.4], "is_the_highest": true}], "a_sequence_of_hops_that_repeats": [1, 2, 1], "at_the_highest_saddle": "Nearest to the guest are 6 Nb at 2.74 to 2.77 Å and 3 Nb at 3.31 to 3.32 Å."}, "r2SCAN_as_relaxed_by_sites_in_the_supercell_eV": {"128": 1.7}, "structures": {"about": "The cells are the host's r²SCAN ones. The atoms are those within 4.5 Å of the guest, in Å from it, as r²SCAN relaxed them. The saddle needn't lie beside the lowest form.", "space_group": "Im-3m (229)", "conventional_cell_ang": [[3.303, 0.0, 0.0], [0.0, 3.303, 0.0], [0.0, 0.0, 3.303]], "supercell_ang": [[0.0, 13.213, 0.0], [13.213, 0.0, 0.0], [0.0, 0.0, -13.213]], "lowest_form": ["Ru 0.00 0.00 0.00", "Nb -1.56 1.62 -1.62", "Nb -1.56 1.62 1.62", "Nb -1.56 -1.62 1.62", "Nb -1.56 -1.62 -1.62", "Nb 1.72 -1.54 1.54", "Nb 1.72 1.54 1.54", "Nb 1.72 -1.54 -1.54", "Nb 1.72 1.54 -1.55", "Nb -3.27 0.00 0.00", "Nb 0.05 3.28 0.00", "Nb 0.05 0.00 3.28", "Nb 0.05 -3.28 0.00", "Nb 0.05 0.00 -3.28"], "highest_saddle": ["Ru 0.00 0.00 0.00", "Nb -2.35 0.99 -0.99", "Nb 0.99 -2.35 -1.00", "Nb 1.00 1.00 2.35", "Nb 2.64 -0.59 0.59", "Nb -0.59 2.64 0.59", "Nb -0.59 -0.59 -2.64", "Nb 1.06 -2.22 2.22", "Nb -2.22 1.06 2.22", "Nb -2.22 -2.22 -1.06", "Nb -2.08 -2.08 2.08", "Nb -0.57 2.55 -2.55", "Nb 2.55 -0.57 -2.55", "Nb 2.55 2.55 0.57", "Nb -0.58 -0.58 3.96", "Nb -0.58 -3.96 0.58", "Nb -3.96 -0.58 0.58", "Nb 2.58 2.58 -2.58"]}, "warnings_in_any_run_including_those_set_aside": {"cutoff_below_recommended": "The cutoff of 420 eV is below the recommended 500 eV."}, "run_times": ["a stretch of the search, which is many r²SCAN relaxations and elastic bands, in our DFT code, 2 runs (127 atoms): 4,829 to 6,807 s each on 32 vCPUs (AMD EPYC).", "r²SCAN single point, at the higher cutoff and on the finer mesh, in our DFT code, 2 runs (127 atoms): 339 to 447 s each on 16 vCPUs (AMD EPYC).", "r²SCAN relaxation and single point of a cell without the pair, in our DFT code, 3 runs (127 to 128 atoms): 572 to 849 s each on 16 vCPUs (AMD EPYC)."]}